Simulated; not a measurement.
{"film": "amorphous In–Ga–Zn oxide (In:Ga:Zn = 1:3:6)", "defect": "one H in an oxygen vacancy", "method": "Plane-wave PAW DFT in VASP 6.6.1, with the potentials In_d, Ga_d_GW, Zn, O and H, at 450 eV, in a periodic amorphous cell of about 72 metal atoms, made self-consistent at the one k-point (¼, ¼, ¼). Each run begins with a rough one in PBEsol, which in a charged cell gives a BRMIX warning, as it starts from neutral atoms. Every run is a single point at a structure that r²SCAN relaxed in our DFT code, in a cell that a learned potential had quenched. A defect's structure is a minimum from a search about one site. It needn't be the lowest there, nor its charge the stable one. The cell has one defect for about 100 O, and a uniform background cancels any charge. Its O are matched to the perfect film's by the least movement, which also names any vacant site, and a distance from the defect is from the nearest of that site and its H. r²SCAN and LAK are meta-GGAs, and HSE06 is a screened hybrid. A hyperfine coupling, as ESR or ENDOR sees it, is between the cell's one unpaired electron and a nucleus, with the atoms at rest, scalar relativity and no spin–orbit coupling. It has an isotropic (Fermi contact) part and a dipolar one, and its principal values include both. The core's polarisation is included for O, and left out for the metals. The nuclear g-factors are 5.586 for ¹H, −0.758 for ¹⁷O, 1.231 for ¹¹⁵In, 1.344 for ⁶⁹Ga and 0.350 for ⁶⁷Zn, from PySCF's table. An atom's spin is that within its own sphere, so the atoms' spins add up to less than one, and H's small sphere holds only about 37% of a neutral H atom's. The spread is the share of the atoms over which the spin lies, by the participation ratio of their spins' sizes. The pattern's standard deviation is that in field of all the ESR lines together, resolved splittings included, from the couplings of all the cell's In, Ga and H, taken as those isotopes, over all directions, at a g of 2 and in a much greater field. It isn't one line's width, and where one nucleus gives most of it, ESR may see separate lines. In, Ga and Zn count as bonded to O within 2.65, 2.35 and 2.5 Å, and to H within 2.45, 2.2 and 2.25, and H to O within 1.3.", "film's_making": "The film is modelled by 8 cubic, periodic and stoichiometric cells of 154 atoms, with no surface and no hydrogen of their own. A learned potential cooled each from a melt, at 10 K/ps from 1,900 to 700 K, at no pressure. r²SCAN relaxed the cells to zero pressure, though a cube keeps a shear stress of about 1 GPa, and aged them: it put a vacancy (neutral, and +2) or a proton at each O, or a hydride beside each metal atom, relaxed, undid that and relaxed again, and kept any form that was over 0.04 eV lower with no O–O or metal–metal bond. A wider search can still find lower ones. A sputtered or ALD film isn't made so, and its structure may differ.", "known_errors": "Such a form is almost never the stable one, and many sites have none. Of about 2,100, 99% lay over the mean of the two neighbouring charges in HSE06, and a neutral H atom by 1.7 to 3.2 eV. In eight small radicals in r²SCAN, each element's largest principal values were on average within 3% of those of PySCF with all electrons. In another, whose spin lies in a p orbital of O, r²SCAN's isotropic part there was 50% too large, and HSE06's 4%. At a Zn with spin in its d shell, the core's term that is left out can exceed the isotropic coupling. In six defects' cells in r²SCAN, four k-points moved the largest isotropic coupling by at most 3%, though in three the gap closed, so a larger cell, which wasn't tried, might not hold the electron so. LAK's and HSE06's values are at r²SCAN's structure, and would differ at their own. No second code has repeated a film.", "lab_check": "Against the largest principal values at ten nuclei, of interstitial Zn in ZnSe, H in CaF₂, muonium in MgO and the radicals ZnH, GaO and InO, HSE06's median miss was 5%, with eight within 30%, which passes our bars of 15% and three quarters. r²SCAN's was 5%, and LAK's 6%. But the only Ga and In among them, in GaO and InO, were 46 and 68% too small in HSE06, 30 and 44% in r²SCAN, and 10 and 12% in LAK. We found no measured coupling of a vacancy, or in a film.", "series": "Hyperfine couplings: single H atoms in oxygen vacancies in amorphous In–Ga–Zn oxide (In:Ga:Zn = 1:3:6)", "cell": {"name": "cell 2, site 146", "atoms_with_no_defect": "In7 Ga21 Zn42 O84", "side_Å": 12.38, "film's_density_g/cm³": 5.44}, "charge": "0", "hydrogen_is": "H on metal", "metals_about_the_vacant_site_in_the_perfect_film": "GaZn2", "atoms_within_4_Å_of_the_defect_or_described_below,_by_their_numbers_in_this_cell,_xyz_in_Å": "the vacant site: -1.19 1.02 1.75; H 153: 0.00 0.00 0.00; Zn 64: -0.65 -0.60 1.32; Ga 8: -0.50 2.00 0.54; Zn 53: 0.26 0.02 -1.71; Zn 48: -1.60 0.65 3.92; O 141: -0.91 1.84 -1.31; O 136: -0.94 -0.97 3.33; O 113: 1.39 -0.88 2.00; Zn 57: -2.15 3.27 2.64; O 99: 1.37 2.17 0.60; O 70: 1.85 -1.38 -1.30; O 110: -3.24 0.25 0.12; O 144: -0.13 3.16 3.15; O 104: -1.48 -0.65 -2.32; O 71: -1.62 -2.23 0.93; O 101: -2.78 2.07 4.06; O 116: -1.11 3.80 0.63; Zn 45: 2.39 -1.78 0.57; O 72: 1.80 1.22 -2.20; Ga 26: -4.31 1.47 0.96; O 103: -3.65 3.14 1.27; In 1: 2.50 1.02 1.95; Zn 39: -2.77 0.99 -1.67; Ga 22: 2.13 2.70 -1.01; Zn 62: 3.38 0.13 -1.25; O 90: -3.63 -1.53 2.64; O 93: -0.44 1.37 5.38; Ga 24: 0.81 2.50 4.55; Ga 11: 0.81 -1.65 3.58; O 148: 3.77 -0.28 0.69; O 98: 2.08 1.32 3.95; Zn 30: -2.06 -2.61 3.05; In 0: -3.72 -1.80 0.60; Zn 63: -1.68 -2.59 -2.48; In 6: 0.06 5.47 -0.10", "electrons": "one more than O²⁻, OH⁻, H⁻ and H₂ need", "spin's_spread": {"r²SCAN": 0.043, "LAK": 0.042, "HSE06": 0.038}, "atom_with_the_most_spin_in_its_sphere": {"r²SCAN": "Ga 8", "LAK": "Ga 8", "HSE06": "Ga 8"}, "nuclei,_which_are_any_H_and_the_atoms_with_the_most_spin_or_contact_density": [{"nucleus": "¹H of atom 153", "neighbours_(and_how_many_O_each_metal_has)": "Zn at 1.59 Å (3 O), Zn at 1.73 Å (4 O), Ga at 2.13 Å (3 O); nearest O at 2.43 and 2.59 Å", "spin_in_s,_p_and_d": {"r²SCAN": "0.054 0.001 0.000", "LAK": "0.051 0.001 0.000", "HSE06": "0.052 0.001 0.000"}, "isotropic_coupling_MHz": {"r²SCAN": 216, "LAK": 203, "HSE06": 204}, "principal_values_MHz": {"r²SCAN": [212, 214, 222], "LAK": [199, 201, 210], "HSE06": [199, 201, 210]}}, {"nucleus": "⁶⁹Ga of atom 8", "neighbours": "O at 1.88, 1.90 and 1.90 Å; H at 2.13 Å; nearest metal Zn at 2.72 Å", "from_the_defect_Å": 1.7, "in_the_perfect_film": "O at 1.79, 1.84, 1.84 and 1.88 Å; nearest metal Zn at 2.94 Å", "moved_from_there_Å": 0.17, "spin_in_s,_p_and_d": {"r²SCAN": "0.117 0.104 0.003", "LAK": "0.122 0.107 0.002", "HSE06": "0.122 0.107 0.005"}, "isotropic_coupling_MHz": {"r²SCAN": 2286, "LAK": 2396, "HSE06": 2340}, "principal_values_MHz": {"r²SCAN": [2221, 2223, 2415], "LAK": [2325, 2327, 2535], "HSE06": [2273, 2274, 2474]}}, {"nucleus": "⁶⁷Zn of atom 64", "neighbours": "O at 1.93, 2.07 and 2.17 Å; H at 1.59 Å; nearest metal Ga at 2.72 Å", "from_the_defect_Å": 1.59, "in_the_perfect_film": "O at 1.87, 1.90, 2.10 and 2.14 Å; nearest metal Ga at 2.82 Å", "moved_from_there_Å": 0.27, "spin_in_s,_p_and_d": {"r²SCAN": "-0.006 0.017 0.030", "LAK": "-0.008 0.016 0.030", "HSE06": "-0.004 0.020 0.026"}, "isotropic_coupling_MHz": {"r²SCAN": -27.0, "LAK": -34.4, "HSE06": -22.6}, "principal_values_MHz": {"r²SCAN": [-16.2, -28.5, -36.3], "LAK": [-23.2, -36.3, -43.6], "HSE06": [-11.7, -24.7, -31.4]}}, {"nucleus": "⁶⁷Zn of atom 53", "neighbours": "O at 1.96, 2.01, 2.16 and 2.20 Å; H at 1.73 Å; nearest metal Ga at 3.09 Å", "from_the_defect_Å": 1.73, "in_the_perfect_film": "O at 1.94, 1.99, 2.08 and 2.09 Å; nearest metal Zn at 3.17 Å", "moved_from_there_Å": 0.14, "spin_in_s,_p_and_d": {"r²SCAN": "0.009 0.018 0.012", "LAK": "0.009 0.018 0.011", "HSE06": "0.009 0.018 0.009"}, "isotropic_coupling_MHz": {"r²SCAN": 38.7, "LAK": 36.3, "HSE06": 37.9}, "principal_values_MHz": {"r²SCAN": [33.4, 35.2, 47.5], "LAK": [31.2, 32.7, 44.9], "HSE06": [33.2, 34.4, 46.0]}}, {"nucleus": "¹⁷O of atom 116", "neighbours_(and_how_many_O_each_metal_has)": "Ga at 1.89 Å (5 O), Ga at 1.90 Å (3 O), In at 2.16 Å (6 O), Zn at 2.32 Å (5 O)", "from_the_defect_Å": 3.0, "in_the_perfect_film": "Ga at 1.84 Å (4 O), Ga at 1.90 Å (5 O), In at 2.14 Å (6 O), Zn at 2.36 Å (5 O)", "moved_from_there_Å": 0.08, "spin_in_s,_p_and_d": {"r²SCAN": "0.004 0.032 0.000", "LAK": "0.004 0.034 0.000", "HSE06": "0.005 0.032 0.000"}, "isotropic_coupling_MHz": {"r²SCAN": -39.9, "LAK": -40.5, "HSE06": -39.7}, "principal_values_MHz": {"r²SCAN": [-33.1, -33.2, -53.4], "LAK": [-33.8, -34.0, -53.8], "HSE06": [-32.7, -32.9, -53.4]}}, {"nucleus": "¹⁷O of atom 141", "neighbours_(and_how_many_O_each_metal_has)": "Ga at 1.90 Å (3 O), Zn at 1.97 Å (4 O), Zn at 2.09 Å (5 O), Zn at 2.20 Å (4 O)", "from_the_defect_Å": 2.43, "in_the_perfect_film": "Ga at 1.88 Å (4 O), Zn at 2.03 Å (4 O), Zn at 2.09 Å (4 O), Zn at 2.16 Å (5 O)", "moved_from_there_Å": 0.16, "spin_in_s,_p_and_d": {"r²SCAN": "0.001 0.035 0.000", "LAK": "0.001 0.035 0.000", "HSE06": "0.001 0.032 0.000"}, "isotropic_coupling_MHz": {"r²SCAN": -5.5, "LAK": -7.8, "HSE06": -3.6}, "principal_values_MHz": {"r²SCAN": [1.5, 2.0, -19.9], "LAK": [-0.8, -1.6, -20.9], "HSE06": [3.2, 3.3, -17.1]}}, {"nucleus": "¹¹⁵In of atom 6", "neighbours": "O at 2.09, 2.09, 2.16, 2.24, 2.24 and 2.29 Å; nearest metal Ga at 3.02 Å", "from_the_defect_Å": 4.97, "in_the_perfect_film": "O at 2.07, 2.10, 2.14, 2.24, 2.25 and 2.30 Å; nearest metal Ga at 3.03 Å", "moved_from_there_Å": 0.06, "spin_in_s,_p_and_d": {"r²SCAN": "0.003 0.002 0.001", "LAK": "0.003 0.002 0.001", "HSE06": "0.003 0.002 0.001"}, "isotropic_coupling_MHz": {"r²SCAN": 101, "LAK": 85, "HSE06": 87}, "principal_values_MHz": {"r²SCAN": [99, 99, 107], "LAK": [82, 82, 90], "HSE06": [84, 84, 92]}}], "ESR_pattern's_standard_deviation_mT": {"whole": {"r²SCAN": 92.2, "LAK": 96.3, "HSE06": 94.1}, "without_the_nucleus_that_adds_most": {"r²SCAN": 12.2, "LAK": 10.2, "HSE06": 10.4}}, "run_times": ["r²SCAN single point with spin, and hyperfine couplings, in VASP (154 atoms): 1,274 s on 16 vCPUs (AMD EPYC).", "LAK single point with spin, and hyperfine couplings, in VASP (154 atoms): 2,307 s on 16 vCPUs (AMD EPYC).", "HSE06 single point with spin, and hyperfine couplings, in VASP (154 atoms): 1,696 s on 32 vCPUs (AMD EPYC)."]}